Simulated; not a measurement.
{"formula": "Ta2NiRh", "space_group": "I4/mmm", "property": "Bader charges", "method": {"name": "r²SCAN, with Bader's analysis of the density", "program": "our DFT code", "known_error": "In our tests on over 100 crystals, our DFT code's and VASP's mean charges of an element differed by 0.01 e in the median, and by about 0.3 e at most, in perchlorates, where our DFT code's match a calculation with all the electrons."}, "notes": ["A Bader charge is not an oxidation state: in a salt it's usually smaller, and in an alloy it also counts how the atoms share the space.", "Our own script averages the atoms' charges, and gives any maximum of the density on a bond between two like atoms of a non-metal or metalloid to those atoms.", "Electrons between the atoms, as in an electride, count as an atom's unless the density has a maximum there.", "The values leave out spin–orbit coupling."], "values": {"mean_charges_e": {"Ta": 0.93, "Ni": -0.65, "Rh": -1.21}, "mean_basin_volumes_Å3": {"Ta": 14.1, "Ni": 13.4, "Rh": 17.8}}, "structure": {"cell": {"a": 3.928, "c": 7.698}, "sites": [["Ta", "4d", 0, 0.5, 0.25], ["Ni", "2a", 0, 0, 0], ["Rh", "2b", 0, 0, 0.5]], "relaxed_in": "r²SCAN", "starting_structure": "a calculated one from the Alexandria database"}, "ground_state": {"method": "r²SCAN", "program": "our DFT code", "energy_above_hull_meV_per_atom": 94, "magnetic_order": "none"}, "run_times": {"this_property": ["Our DFT code, r²SCAN single point with Bader charges (4 atoms, 3,456 k-points): 27 s on 4 vCPUs (Intel Xeon)."]}}